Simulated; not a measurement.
{"formula": "Ir2Al9", "space_group": "P2_1/c", "property": "vacancy", "of": {"defect": "Ir vacancy", "charge": 0}, "method": {"name": "r²SCAN supercell, relaxed in a fixed cell", "program": "dft", "known_error": "In 25 pure metals the vacancy's energy was 0.3 eV from the measured one on average and up to 1.1 eV off; no alloy or metallic compound was checked, and of magnetic compounds only two oxides, whose O vacancies were 0.3 and 0.9 eV too high."}, "notes": ["It is in a supercell of 88 atoms that repeats every 12.2 Å.", "In the compound the chemical potential of Ir is at most its element's, and wherever it is lower, the vacancy costs less by as much.", "The values leave out spin–orbit coupling."], "structure": {"cell": {"a": 6.356, "b": 6.434, "c": 8.709, "beta": 95.09}, "sites": [["Ir", "4e", 0.2637, 0.1232, 0.8313], ["Al", "2a", 0, 0, 0], ["Al", "4e", 0.0983, 0.7138, 0.2257], ["Al", "4e", 0.2144, 0.1044, 0.5393], ["Al", "4e", 0.3878, 0.6933, 0.4983], ["Al", "4e", 0.4024, 0.0199, 0.2719]], "relaxed_in": "r²SCAN", "starting_structure": "a measured one from the Crystallography Open Database"}, "values": {"formation_energy_with_its_atom_put_in_its_element_eV": 4.25, "the_same_with_no_atom_moved_eV": 4.57, "element_as": "fcc Ir (space group Fm-3m)", "change_of_net_moment_muB": 0.0}, "ground_state": {"method": "r²SCAN", "program": "dft", "energy_above_hull_meV_per_atom": 0, "magnetic_order": "none"}, "notes_on_the_results": {"notes": ["Relaxing moves the nearest atoms: 9 Al by between 0.16 Å inwards and 0.06 Å outwards.", "A learned potential (PET-OMat) gave DFT its first guess, and found no other low minimum by pushing the atoms around this vacancy."]}, "run_times": {"this_property": ["The learned potential PET-OMat, relaxations of a supercell with a vacancy (87 atoms, 1 defect position): 34 s on 16 vCPUs (Intel Xeon).", "r²SCAN relaxation in a fixed cell, 2 runs (16 k-points): 2.8 min (88 atoms, 4 steps) and 11 min (87 atoms, 6 steps) on 16 vCPUs (AMD EPYC).", "r²SCAN single point, 6 runs: from 28 s (22 atoms, 420 k-points) to 17 min (87 atoms, 105 k-points) on 16 vCPUs (AMD EPYC), summing to 49 min.", "r²SCAN single point (22 atoms, 64 k-points): 20 s on 4 vCPUs (Intel Xeon).", "Together these used 17 vCPU-hours.", "Its runs, timed or not, include those on the perfect crystal, but not any shared ones behind its element's energy."]}}